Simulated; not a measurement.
{"title": "The residual resistivity of IrAl (CsCl type) with O between the sites, 11.8 for each 100 of all its sites", "composition, at.%": {"Ir": 44.7, "Al": 44.7, "O": 10.5}, "the perfect crystal": "IrAl (CsCl type), Pm-3m (221)", "series": ["The residual resistivity of IrAl (CsCl type) with O between the sites", "The residual resistivity of IrAl (CsCl type) with defects, about 12 for each 100 of all the crystal's sites", "The residual resistivity of conductors with O between the sites, about 12 for each 100 of all the crystal's sites"], "method": "The Kubo–Greenwood formula, summed by our own script on the levels and velocities of plane-wave PAW DFT in VASP 6.6.1, in r²SCAN, PBEsol and LDA, all on structures that PBEsol relaxed at 520 eV on 2×2×2 k-points. Each method has one self-consistent run on each cell, on 8 other inequivalent k-points, at 400 eV, with a Gaussian smearing of 0.1 eV and the PBE PAW datasets O, Al and Ir. The runs have no spin, and no moments were tried. A periodic cell conducts perfectly by itself, so each one's conductivity, as a mean over directions, was summed with an added scattering rate η of 0.1 to 0.5 eV (a Lorentzian's half width), and fitted to 1/(ρ + aη) + cη. The result is the cells' mean ρ, and the extrapolation is our own. The atoms are at rest, so it leaves out phonons, as well as grain boundaries, surfaces, spin–orbit coupling and localisation beyond the cell.", "structures found by": "Three supercells of different shapes each had 106 Ir and 106 Al sites. In each, 25 O atoms were put at random, but at least 2.45 Å apart, on images of one place. That place is the lowest that the learned potential PET-MAD found for a lone one, by relaxing it from 4 holes and points between neighbours. Each cell was shaken and relaxed on PET-MAD, and PBEsol then relaxed its atoms and its cell. The disorder is frozen in, and wasn't annealed. We didn't calculate whether the crystal would hold so much, or would hold it in this form, so a real film may instead have other defects, clusters or a second phase.", "our tests": "We compared about 680 of our results with about 3 defects for each 100 sites, in PBEsol, with the dilute limit by another method and program, which they needn't match exactly. In hosts with ample carriers, about 530 defects with no spin gave a median of 0.99 times that limit, with four fifths between 0.78 and 1.22 times, and all between 0.3 and 2.5. Another 70 weak scatterers, whose limit is under 5 µΩ·cm, gave 0.8 to 2.3 times, and 34 that were run with spin 0.2 to 1.9. In semimetals and other hosts with few carriers, 46 gave 0.1 to 3.3 times. That leaves out the cases that we call unresolved and ten whose guests lay in another place, and no larger amount was compared. The functionals share these errors, so their spread is no bound on them.", "lab check": "This method narrowly passed its lab check on crystals. r²SCAN (or PBEsol, for three with moments) was off by a factor of 1.32 on average, where our limit for passing is 1.35, against the measured residual resistivities of 21 crystals with 2 to 26% of vacancies or solutes. It gave 0.6 to 1.3 times the measured value, but 3.5 times for one nitride whose perfect crystal is unstable. It put in the right order all ten pairs that differ only in amount, and whose measured values differ by over 20%. None had interstitials or exchanged atoms, and none was of NiAl, TiN, Ru, Mo, Rh or Ir.", "doubts": ["Spin–orbit coupling, which these values lack, raised the resistivity of a lone defect of their sort by 19% in our other runs.", "Some of these results are doubtful; see the notes after them."], "results": {"r²SCAN": {"the residual resistivity, in µΩ·cm": 237, "the same from each cell alone, µΩ·cm": [165, 253, 291], "the same from η of 0.2 to 0.6 eV, µΩ·cm": 236, "the same for the perfect crystal, which should give zero, µΩ·cm": 1.2, "states at the Fermi level, per eV and atom": 0.2, "the perfect crystal's states there": 0.18}, "PBEsol": {"the residual resistivity, in µΩ·cm": 225, "the same from each cell alone, µΩ·cm": [165, 242, 268], "the same from η of 0.2 to 0.6 eV, µΩ·cm": 223, "the same for the perfect crystal, which should give zero, µΩ·cm": 1.9, "states at the Fermi level, per eV and atom": 0.22, "the perfect crystal's states there": 0.19}, "LDA": {"the residual resistivity, in µΩ·cm": 221, "the same from each cell alone, µΩ·cm": [164, 237, 261], "the same from η of 0.2 to 0.6 eV, µΩ·cm": 219, "the same for the perfect crystal, which should give zero, µΩ·cm": 2.2, "states at the Fermi level, per eV and atom": 0.23, "the perfect crystal's states there": 0.19}}, "the methods' range, as % of their mean": 7, "the resistivity over the number of defects for each 100 of all the sites, µΩ·cm": {"r²SCAN": 20, "PBEsol": 19, "LDA": 19}, "the relaxed cells, in PBEsol": {"density, g/cm³": 12.6, "the perfect crystal's density, g/cm³": 13.6, "swelling over the perfect crystal with as many sites, % by volume (unsure by 0.5 points or more)": 9.5, "a guest's mean number of host atoms within 1.25 times its distance from the second nearest": {"Al": 2.0, "Ir": 2.0}, "the largest principal strain of any cell against the perfect crystal, at equal volumes, % (unsure by up to 2 points)": 3.7, "rms move of the atoms from their sites, Å": 0.27, "shortest and typical distance from an atom of the first element to the nearest of the second, Å": {"O–O": [2.33, 2.77], "O–Al": [1.77, 1.82], "O–Ir": [1.96, 2.06], "Al–Al": [2.67, 2.9], "Al–Ir": [2.3, 2.49], "Ir–Ir": [2.67, 2.84]}}, "the first cell": {"vectors, Å": [[-0.061, -11.986, 6.13], [3.243, -5.977, -12.259], [15.979, 3.031, 2.983]], "atoms, Å": [["O", 13.71, -7.44, -2.99], ["O", 3.91, -7.52, -0.11], ["O", 9.58, -12.7, -4.7], ["O", 9.64, -5.11, 4.39], ["O", 4.07, -10.56, -9.22], ["O", 8.93, -4.63, -3.02], ["O", 9.52, -4.33, 2.04], ["O", 7.93, -8.94, 5.32], ["O", 8.04, -11.37, -6.15], ["O", 10.08, -15.07, -4.75], ["O", 12.15, -6.03, -7.63], ["O", 11.42, -3.76, -6.14], ["O", 16.09, -8.31, -1.6], ["O", 15.36, -5.94, -1.72], ["O", 4.93, -6.0, -9.87], ["O", 4.81, -14.17, 0.16], ["O", 8.24, -2.69, 3.52], ["O", 4.62, -11.9, 0.67], ["O", 17.19, -12.02, 2.11], ["O", 2.15, -8.94, 4.67], ["O", 3.75, -2.95, 1.38], ["O", 18.35, -11.83, -1.8], ["O", 9.6, -9.88, -4.63], ["O", 7.95, 0.71, 0.04], ["O", 13.6, -3.02, -4.48], ["Al", 4.92, -10.41, -7.59], ["Al", 4.77, -16.42, -4.64], ["Al", 4.79, -13.44, -4.48], ["Al", 4.86, -13.41, -1.54], ["Al", 4.73, -10.48, -4.55], ["Al", 4.76, -10.43, -1.57], ["Al", 4.82, -10.25, 1.32], ["Al", 4.55, -10.62, 4.22], ["Al", 4.86, -7.43, -7.57], ["Al", 4.71, -7.5, -4.55], ["Al", 4.83, -7.52, -1.66], ["Al", 4.9, -7.42, 1.42], ["Al", 4.73, -7.47, 4.27], ["Al", 4.88, -4.47, -7.56], ["Al", 4.7, -4.48, -4.5], ["Al", 4.76, -4.41, -1.55], ["Al", 4.86, -4.47, 1.34], ["Al", 8.02, -10.51, -7.81], ["Al", 4.71, -13.39, 1.81], ["Al", 4.69, -1.57, -1.6], ["Al", 4.77, -1.43, 1.42], ["Al", 7.87, -16.53, -4.6], ["Al", 7.92, -13.51, -4.43], ["Al", 7.96, -13.49, -1.41], ["Al", 7.87, -10.48, -4.51], ["Al", 7.99, -10.54, -1.46], ["Al", 8.07, -10.44, 1.57], ["Al", 8.05, -10.5, 4.45], ["Al", 7.96, -7.46, -7.51], ["Al", 7.83, -7.48, -4.53], ["Al", 7.96, -7.55, -1.6], ["Al", 7.96, -7.59, 1.39], ["Al", 8.1, -7.48, 4.28], ["Al", 11.26, -13.59, -4.64], ["Al", 8.04, -4.53, -7.48], ["Al", 7.87, -4.56, -4.51], ["Al", 7.99, -4.47, -1.47], ["Al", 7.86, -4.49, 1.32], ["Al", 7.98, -4.31, 4.45], ["Al", 8.0, -13.42, 1.64], ["Al", 8.0, -1.42, -1.55], ["Al", 7.93, -1.42, 1.52], ["Al", 10.95, -7.35, -7.58], ["Al", 11.25, -4.51, -10.54], ["Al", 11.22, -13.6, -1.5], ["Al", 11.32, -10.46, -4.69], ["Al", 11.16, -10.62, -1.41], ["Al", 11.16, -10.54, 1.51], ["Al", 11.23, -10.43, 4.51], ["Al", 11.39, -7.34, -4.75], ["Al", 11.25, -7.58, -1.52], ["Al", 11.23, -7.58, 1.39], ["Al", 11.16, -7.45, 4.5], ["Al", 14.35, -13.41, -4.59], ["Al", 11.17, -4.54, -7.77], ["Al", 11.04, -4.62, -4.56], ["Al", 11.04, -4.52, -1.42], ["Al", 11.27, -4.42, 1.42], ["Al", 11.29, -4.31, 4.55], ["Al", 11.13, -1.43, -4.53], ["Al", 11.17, -1.38, -1.52], ["Al", 11.44, -1.36, 1.35], ["Al", 14.63, -7.35, -7.59], ["Al", 11.37, 1.62, 1.47], ["Al", 14.39, -13.42, -1.74], ["Al", 14.43, -10.38, -4.62], ["Al", 14.16, -10.58, -1.62], ["Al", 14.13, -10.55, 1.52], ["Al", 14.19, -10.44, 4.55], ["Al", 14.64, -7.45, -4.58], ["Al", 14.41, -7.47, -1.34], ["Al", 14.21, -7.44, 1.58], ["Al", 14.21, -7.45, 4.49], ["Al", 14.29, -7.39, 7.6], ["Al", 14.66, -4.53, -7.86], ["Al", 14.69, -4.49, -4.5], ["Al", 14.35, -4.41, -1.65], ["Al", 14.29, -4.44, 1.49], ["Al", 14.19, -4.55, 4.44], ["Al", 17.63, -10.64, -4.67], ["Al", 14.47, -1.48, -4.77], ["Al", 14.29, -1.65, -1.62], ["Al", 14.4, -1.52, 1.43], ["Al", 14.4, -1.48, 4.46], ["Al", 14.39, 1.56, 1.43], ["Al", 17.67, -4.37, -7.82], ["Al", 17.4, -13.35, -1.6], ["Al", 17.37, -10.31, -1.55], ["Al", 17.5, -10.42, 1.25], ["Al", 1.24, -13.6, 1.48], ["Al", 17.86, -7.48, -4.86], ["Al", 17.78, -7.48, -1.74], ["Al", 17.38, -7.59, 1.4], ["Al", 1.28, -10.49, 1.47], ["Al", 1.44, -10.63, 4.35], ["Al", 17.73, -4.33, -4.75], ["Al", 17.68, -4.48, -1.62], ["Al", 1.53, -7.51, -1.49], ["Al", 1.51, -7.47, 1.46], ["Al", 4.87, -13.2, -7.93], ["Al", 17.57, -1.62, -4.74], ["Al", 1.56, -4.55, -4.59], ["Al", 1.38, -4.51, -1.66], ["Al", 1.54, -4.42, 1.38], ["Al", 1.39, -1.44, -1.72], ["Al", 4.79, -7.43, -11.01], ["Ir", 15.72, -3.33, 5.94], ["Ir", 15.88, -8.86, 9.0], ["Ir", 3.58, -14.92, -6.4], ["Ir", 3.44, -14.96, -2.86], ["Ir", 3.29, -12.05, -6.2], ["Ir", 3.24, -12.01, -3.04], ["Ir", 2.61, -12.11, 0.02], ["Ir", 2.79, -12.03, 2.87], ["Ir", 3.32, -8.61, -9.25], ["Ir", 3.33, -8.97, -6.17], ["Ir", 3.05, -9.04, -3.06], ["Ir", 2.89, -9.33, -0.15], ["Ir", 3.15, -9.04, 2.61], ["Ir", 2.98, -5.83, -9.28], ["Ir", 3.29, -5.97, -6.14], ["Ir", 3.08, -6.0, -3.03], ["Ir", 2.97, -5.66, -0.12], ["Ir", 3.36, -5.99, 2.89], ["Ir", 3.09, -3.01, -6.13], ["Ir", 2.98, -2.98, -3.22], ["Ir", 2.84, -2.92, -0.47], ["Ir", 3.12, 0.0, -0.24], ["Ir", 6.41, -14.95, -5.76], ["Ir", 6.46, -15.0, -2.89], ["Ir", 6.11, -12.02, -6.06], ["Ir", 6.41, -11.96, -3.0], ["Ir", 6.7, -11.95, 0.08], ["Ir", 6.48, -11.95, 3.09], ["Ir", 6.45, -8.87, -8.89], ["Ir", 6.33, -8.95, -6.0], ["Ir", 6.35, -9.01, -3.06], ["Ir", 6.53, -9.02, -0.1], ["Ir", 6.3, -9.01, 2.86], ["Ir", 5.84, -9.04, 5.66], ["Ir", 6.76, -5.98, -8.99], ["Ir", 6.29, -5.93, -6.01], ["Ir", 6.2, -5.99, -3.04], ["Ir", 6.51, -5.98, -0.14], ["Ir", 6.51, -5.94, 2.85], ["Ir", 6.72, -2.97, -5.98], ["Ir", 6.36, -2.95, -3.04], ["Ir", 6.56, -2.91, -0.07], ["Ir", 6.14, -2.93, 2.98], ["Ir", 5.97, 0.03, -0.15], ["Ir", 9.47, -15.04, -2.68], ["Ir", 10.0, -12.02, -6.61], ["Ir", 9.53, -12.09, -2.69], ["Ir", 9.58, -12.03, 0.1], ["Ir", 9.61, -11.89, 3.1], ["Ir", 9.55, -8.97, -6.47], ["Ir", 9.61, -9.19, -2.68], ["Ir", 9.64, -9.06, 0.05], ["Ir", 9.73, -9.02, 2.99], ["Ir", 9.92, -8.92, 6.09], ["Ir", 9.52, -5.98, -9.25], ["Ir", 9.37, -6.08, -5.94], ["Ir", 9.7, -6.53, -3.12], ["Ir", 9.61, -6.19, -0.18], ["Ir", 9.6, -6.27, 2.66], ["Ir", 9.44, -3.04, -5.94], ["Ir", 9.58, -2.69, -3.03], ["Ir", 9.64, -2.77, -0.1], ["Ir", 10.17, -2.56, 2.94], ["Ir", 10.0, 0.15, -0.06], ["Ir", 12.86, -15.01, -3.14], ["Ir", 12.77, -11.96, -5.94], ["Ir", 12.57, -12.08, -3.05], ["Ir", 12.64, -12.11, 0.0], ["Ir", 12.64, -12.0, 3.08], ["Ir", 12.96, -8.86, -5.92], ["Ir", 12.62, -9.24, -3.0], ["Ir", 12.74, -9.03, -0.05], ["Ir", 12.72, -8.97, 3.0], ["Ir", 12.78, -8.92, 6.08], ["Ir", 9.88, 0.1, 2.71], ["Ir", 13.38, -5.92, -5.92], ["Ir", 12.58, -5.68, -2.98], ["Ir", 12.72, -5.97, 0.0], ["Ir", 12.61, -5.97, 2.99], ["Ir", 12.59, -5.98, 6.05], ["Ir", 13.31, -3.08, -6.51], ["Ir", 12.41, -2.97, -2.83], ["Ir", 12.78, -2.99, -0.02], ["Ir", 12.89, -2.92, 2.95], ["Ir", 12.89, 0.04, -0.08], ["Ir", 12.93, 0.07, 2.93], ["Ir", 16.07, -14.87, -3.19], ["Ir", 15.81, -11.9, -3.23], ["Ir", 15.64, -11.87, -0.2], ["Ir", 15.42, -12.05, 3.09], ["Ir", 16.08, -8.96, -6.29], ["Ir", 16.31, -8.98, -3.56], ["Ir", 15.67, -9.05, 0.31], ["Ir", 15.67, -9.05, 3.06], ["Ir", 15.73, -8.98, 5.99], ["Ir", 16.32, -5.92, -6.31], ["Ir", 16.46, -5.98, -3.5], ["Ir", 15.86, -5.95, 0.31], ["Ir", 15.79, -5.94, 3.05], ["Ir", 15.67, -6.06, 5.95], ["Ir", 16.08, -2.9, -6.31], ["Ir", 16.22, -3.04, -3.06], ["Ir", 15.93, -3.04, -0.08], ["Ir", 15.89, -3.0, 2.98], ["Ir", 15.82, -0.02, -0.11], ["Ir", 15.88, 0.06, 2.96]]}, "notes_on_the_results": {"doubts": ["In r²SCAN the cells differ so much that the value is over 15% unsure.", "A cell changed its shape by 4%, which a film's surroundings might not allow.", "A relaxation stopped early, with forces of up to 0.45 eV/Å and pressures of up to 0.2 GPa."]}, "run_times": ["relaxations with the learned potential PET-MAD, and not DFT, 5 runs (55 to 237 atoms): 30 to 259 s each on 4 vCPUs (AMD EPYC).", "PBEsol relaxation, in VASP, 9 runs (212 to 237 atoms): 1,059 to 9,489 s each on 32 vCPUs (AMD EPYC, Intel Xeon).", "r²SCAN single point with optical matrix elements, in VASP, 6 runs (212 to 237 atoms): 1,613 to 4,538 s each on 32 vCPUs (AMD EPYC, Intel Xeon).", "PBEsol single point with optical matrix elements, in VASP, 6 runs (212 to 237 atoms): 1,468 to 3,238 s each on 32 vCPUs (AMD EPYC, Intel Xeon).", "LDA single point with optical matrix elements, in VASP, 6 runs (212 to 237 atoms): 1,101 to 2,653 s each on 32 vCPUs (AMD EPYC, Intel Xeon)."]}